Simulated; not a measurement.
{"formula": "Ag2HgSnTe4", "space_group": "I-42m", "property": "phonon-limited electrical resistivity", "method": {"name": "An attempt at harmonic phonons and their coupling to the electrons by linear response in r²SCAN, without spin–orbit coupling", "program": "dft", "known_error": "In our tests, several metals that have been made had an imaginary phonon in PBEsol, and of the 48 that didn't, three had one in r²SCAN."}, "notes": ["The second relaxation and the linear response have no dispersion forces.", "The remaining notes are on the crystal's structure and ground state.", "r²SCAN+rVV10 puts Cu's and Ag's filled d levels too high, so such a compound's gap is typically 0.6 to 1.1 eV too narrow, and can close."], "structure": {"cell": {"a": 6.433, "c": 12.883}, "sites": [["Ag", "4d", 0, 0.5, 0.25], ["Hg", "2a", 0, 0, 0], ["Sn", "2b", 0, 0, 0.5], ["Te", "8i", 0.2457, 0.2457, 0.3706]], "relaxed_in": "r²SCAN+rVV10", "starting_structure": "a calculated one, made by putting other elements into a structure from the Materials Project or the Crystallography Open Database and relaxing it with the learned potential PET-OMat"}, "values": {"resistivity_300K_microohm_cm": null}, "ground_state": {"method": "r²SCAN+rVV10", "program": "dft", "energy_above_hull_meV_per_atom": 20, "magnetic_order": "none"}, "notes_on_the_results": {"notes": ["No value is given. Its phonons are real at the calculated wavevectors but come out imaginary between them, as they do in a crystal that is nearly unstable, or on a mesh that is too coarse. One such is 1.1i meV, at q = (0.08, 0, 0) in the reciprocal axes of the cell that is given, which may be a real instability or the interpolation's fault. There were 2 runs, in which the phonons' mesh, the k-points and the Fermi surface's mesh stood for supercells of the following widths. At 13, 39 and 104 Å, some phonons came out imaginary between the calculated wavevectors. At 18, 37 and 110 Å, the run couldn't be completed. For the linear response, the crystal was first relaxed again in r²SCAN, where its volume is 2.0% larger. Spin–orbit coupling is left out, which may matter with Hg."]}, "run_times": {"this_property": ["r²SCAN single point, 2 runs (8 atoms): 13 s (32 k-points) and 45 s (392 k-points) on 4 vCPUs (Intel Xeon).", "r²SCAN relaxation (8 atoms, 147 k-points, 4 steps): 18 s on 4 vCPUs (Intel Xeon).", "r²SCAN DFPT electron–phonon coupling with its ground state, Boltzmann resistivity and Eliashberg equations, stopped early after an imaginary phonon (8 atoms, 243 k-points, 9-point q-mesh): 64 min on 60 vCPUs (Intel Xeon).", "r²SCAN DFPT electron–phonon coupling with its ground state, Boltzmann resistivity and Eliashberg equations, stopped by an error (8 atoms, 128 k-points, 16-point q-mesh): 2.5 h on 60 vCPUs (Intel Xeon).", "Together these used 217 vCPU-hours."]}}